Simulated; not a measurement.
{"formula": "SiO2", "space_group": "C2/m", "property": "large polarons", "method": {"name": "r²SCAN, by Fröhlich's model and Feynman's solution of it, from the band masses, the Born charges and the vibrations at Γ", "program": "dft", "known_error": "In our tests on six simple semiconductors and halides, the electrons' coupling lay within 20% of the value that follows from measurements in five (listed by Devreese, arXiv:cond-mat/0004497) and was half of it in CuCl (whose measured phonon we took from memory), and holes, edges of d or f bands and compounds of Pb, Bi or Po weren't tested."}, "notes": ["Masses are in electron masses, at the polar phonons' energy from each band edge, and α is the Fröhlich coupling. The model leaves out short-range forces, which can trap a carrier whatever its α.", "Here k is in the reciprocal vectors of the cell that is given.", "The remaining notes are on the crystal's structure and ground state.", "A real form can lie above another if it is made at high pressure or temperature. DFT can also misrank two forms, as r²SCAN puts rutile above anatase, and hcp Co above bcc.", "The gap in r²SCAN is typically 20 to 30% too narrow, by our tests."], "caution": "Some of these results are doubtful; see the notes after them.", "values": {"electron_frohlich_coupling": null, "electron_polaron_binding_meV": null, "electron_polaron_mass_m_e": null, "hole_frohlich_coupling": null, "hole_polaron_binding_meV": null, "hole_polaron_mass_m_e": null, "mean_longitudinal_polar_phonon_meV": null}, "structure": {"cell": {"a": 10.447, "b": 15.105, "c": 8.938, "beta": 105.59}, "sites": [["Si", "8j", 0.0976, 0.1023, 0.3108], ["Si", "8j", 0.148, 0.2557, 0.1051], ["Si", "8j", 0.1958, 0.1025, 0.6702], ["O", "4e", 0.25, 0.25, 0], ["O", "4g", 0, 0.2745, 0], ["O", "4i", 0.1197, 0, 0.2728], ["O", "4i", 0.2373, 0, 0.7037], ["O", "8j", 0.0591, 0.122, 0.7166], ["O", "8j", 0.1541, 0.163, 0.1961], ["O", "8j", 0.1761, 0.1241, 0.4886], ["O", "8j", 0.1886, 0.3358, 0.228]], "relaxed_in": "r²SCAN", "starting_structure": "a measured one from the Crystallography Open Database"}, "ground_state": {"method": "r²SCAN", "program": "dft", "energy_above_hull_meV_per_atom": 21, "magnetic_order": "none"}, "notes_on_the_results": {"notes": ["A vibration at Γ is too near zero to tell whether the crystal would distort. It lies at 31i cm⁻¹, and its kinetic energy is 100% O.", "ε∞ is 1.87. What follows is for the undistorted crystal, and leaves out any vibration that stays imaginary with the long wave's own field. By the others, 1/ε∞ − 1/ε₀, as a mean over directions, is 0.218. The longitudinal polar modes that screen most lie between 55 and 155 meV. Of all this, only ε∞ counts as a value.", "Electrons, at Γ: the conductivity mass is 0.68, and α uses ⟨√m⟩² = 0.68. Summed over the polar modes, α is 2.55, and with a mean phonon of 83 meV the length √(ħ/2mω) is 8.2 Å. The polaron is bound by 219 meV, and its mass is 1.1. None of these numbers for the electrons counts as a value, since the crystal may distort.", "Holes, at the zone-boundary point k = (0, 1, 0): their bands are flat in some direction, so they have no mass, and the model doesn't apply.", "The remaining notes are on the crystal's structure and ground state.", "The crystal lies 21 meV per atom above another structure of this formula, a measured one (COD 9005017) in space group P3_221."]}, "run_times": {"this_property": ["r²SCAN DFPT Γ-point phonons, permittivity and Born charges with their ground state (36 atoms, 18 k-points, further k-points of its own for the field's response): 2.4 min on 16 vCPUs (AMD EPYC).", "r²SCAN single point with band energies, 3 runs (36 atoms, 18 k-points): from 7 s (bands at 10 k-points) to 32 s (bands at 105 k-points) on 16 vCPUs (Intel Xeon), summing to 68 s.", "Together these used 57 vCPU-minutes."]}}